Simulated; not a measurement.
{"formula": "Tl5Se2I", "space_group": "I4/mcm", "property": "surface energy and band edges", "of": {"face": "(1 0 1)", "termination": "half a plane of Tl, with Se at 1.18 Å beneath it as cut"}, "method": {"name": "r²SCAN+rVV10 on a slab, with HSE06 for the band edges that are marked so", "program": "dft", "known_error": "In our tests on ten faces, ionisation energies were on average 0.4 eV off in HSE06 and 0.8 in r²SCAN, and up to 1.1 and 1.7 too low (MgO), and seven faces' affinities 0.3 and 0.4 eV off on average, and up to 0.9 and 1.2; the surface energy is untested."}, "notes": ["The cut leaves half of one plane on each side, and a face that ends in a whole plane can have very different values.", "The slab is bare and stoichiometric. A learned potential (PET-OMat) chose its cut and starting positions, from which r²SCAN+rVV10 relaxed it, with its middle held. A reconstruction may have been missed.", "The remaining notes are on the crystal's structure and ground state.", "Without spin–orbit coupling, a narrow gap in r²SCAN+rVV10 of a compound of Sb, Te, Hg or Tl can be too wide as well as too narrow.", "With spin–orbit coupling a gap in r²SCAN+rVV10 is usually too narrow, so it needn't be nearer the real one than the gap without."], "values": {"surface_energy_J_per_m2": 0.34, "ionisation_energy_eV": 4.12, "electron_affinity_eV": 3.21, "ionisation_energy_hse06_eV": 4.14, "electron_affinity_hse06_eV": 3.11, "gap_at_face_eV": 0.91, "tensile_surface_stress_averaged_over_directions_N_per_m": 0.3, "outer_atoms_move_out_from_slab_middle_A": {"Tl": {"least": -0.52, "greatest": -0.09}}}, "structure": {"cell": {"a": 8.671, "c": 13.521}, "sites": [["Tl", "4c", 0, 0, 0], ["Tl", "16l", 0.1436, 0.6436, 0.1399], ["Se", "8h", 0.3385, 0.8385, 0], ["I", "4a", 0, 0, 0.25]], "relaxed_in": "r²SCAN+rVV10", "starting_structure": "a calculated one from the Materials Project", "slab": {"atoms": 96, "thickness_A": 21.9, "surface_cell": {"a": 9.13, "b": 15.29, "gamma": 93.3}}}, "ground_state": {"method": "r²SCAN+rVV10", "program": "dft", "energy_above_hull_meV_per_atom": 0, "magnetic_order": "none"}, "notes_on_the_results": {"notes": ["The cut breaks 10.1 Tl–Se (3.05 to 3.26 Å) and 7.2 Tl–I (3.38 to 3.65 Å) bonds per nm², besides 1.4 Tl–Tl (3.52 Å) contacts, for the two new faces together.", "The values leave out spin–orbit coupling, which takes the crystal's gap from 0.91 to 0.73 eV, and can move both band edges.", "Another cut of this face gives 0.32 J/m²."]}, "run_times": {"this_property": ["The learned potential PET-OMat, first guess at the structure, which DFT may not use (16 atoms): 11 s on 4 vCPUs (AMD EPYC).", "The learned potential PET-OMat, screening and relaxations of candidate slabs, 3 runs (at most 128 atoms): from 91 s (1 face) to 8.2 min (12 faces) on 16 vCPUs, summing to 12 min.", "r²SCAN+rVV10 relaxation in a fixed cell, 8 runs (cell with vacuum): from 31 s (32 atoms, 9 k-points, 5 steps) to 4.8 min (96 atoms, 6 k-points, 5 steps) on 16 vCPUs, summing to 19 min.", "r²SCAN+rVV10 single point, 12 runs: from 26 s (48 atoms, 16 k-points, cell with vacuum) to 3.5 min (96 atoms, 8 k-points, cell with vacuum) on 16 vCPUs, summing to 15 min.", "r²SCAN+rVV10 single point, 3 runs: from 51 s (16 atoms, 80 k-points) to 1.7 min (16 atoms, 96 k-points) on 4 vCPUs (Intel Xeon), summing to 3.5 min.", "r²SCAN+rVV10 single point with band energies, 4 runs (cell with vacuum): from 3.0 min (48 atoms, 16 k-points, bands at 11 k-points) to 15 min (96 atoms, 8 k-points, bands at 14 k-points) on 16 vCPUs (Intel Xeon), summing to 29 min.", "r²SCAN+rVV10 single point with band energies, 2 runs (16 atoms, bands at 1 k-point): 19 s (3×3×3 k-mesh) and 30 s (75 k-points) on 4 vCPUs (Intel Xeon).", "HSE06 single point with band energies (16 atoms, 3×3×3 k-mesh, bands at 2 k-points): 41 s on 16 vCPUs (AMD EPYC).", "HSE06 single point, 4 runs (4 k-points, cell with vacuum): from 98 s (32 atoms) to 14 min (64 atoms) on 16 vCPUs (Intel Xeon), summing to 32 min.", "Together these used 29 vCPU-hours.", "These runs were for 4 cuts of its faces together."]}}